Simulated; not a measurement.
{"formula": "AgCuHgGeS4", "space_group": "I-4", "property": "elastic stiffness", "method": {"name": "r²SCAN, from the stresses under strains of about 1% with the atoms relaxed, at 0 K", "program": "dft", "known_error": "In our tests of r²SCAN on semiconductors and insulators without moments, the bulk modulus was typically 6% from the measured one (167 crystals), and the shear modulus 4%, mostly too high (57)."}, "notes": ["The constants are the independent ones, in Voigt's notation, with x along a and y in the plane of a and b.", "The first three moduli are a polycrystal's, as Hill's means of Reuss's and Voigt's bounds, and they give the sound speeds and the Debye temperature. The hydrostatic bulk modulus is a single crystal's, in the limit of zero pressure. The minimum conductivity is Cahill's estimate of what vibrations alone would carry in the same solid fully disordered, at high temperature, and isn't the crystal's.", "An elastically stable crystal can still have unstable vibrations.", "The values leave out spin–orbit coupling.", "The remaining notes are on the crystal's structure and ground state.", "The ground state's two gaps alone don't show whether spin–orbit coupling has inverted the bands.", "r²SCAN puts Cu's and Ag's filled d levels too high, so such a compound's gap is typically 0.6 to 1.1 eV too narrow, and can close."], "values": {"bulk_modulus_GPa": 68.7, "shear_modulus_GPa": 21.6, "young_modulus_GPa": 58.6, "poisson_ratio": 0.36, "elastically_stable": true, "elastic_constants_GPa": {"C11": 89.3, "C12": 61.5, "C13": 59.2, "C33": 81.2, "C44": 28.7, "C66": 32.3, "C16": -1.0}, "density_g_per_cm3": 5.55, "hydrostatic_bulk_modulus_GPa": 68.5, "bulk_modulus_bounds_GPa": [68.5, 68.8], "shear_modulus_bounds_GPa": [19.9, 23.3], "universal_anisotropy_index": 0.86, "bulk_over_shear_modulus": 3.18, "young_moduli_along_x_y_z_GPa": [38.8, 38.8, 34.7], "linear_compressibilities_along_x_y_z_per_TPa": [4.2, 4.2, 6.19], "longitudinal_sound_speed_km_per_s": 4.19, "transverse_sound_speed_km_per_s": 1.97, "mean_sound_speed_km_per_s": 2.22, "debye_temperature_K": 238, "minimum_lattice_thermal_conductivity_W_per_m_K": 0.59}, "structure": {"cell": {"a": 5.632, "c": 10.805}, "sites": [["Ag", "2a", 0, 0, 0], ["Cu", "2b", 0, 0, 0.5], ["Hg", "2c", 0, 0.5, 0.25], ["Ge", "2d", 0, 0.5, 0.75], ["S", "8g", 0.2051, 0.2579, 0.6237]], "relaxed_in": "r²SCAN", "starting_structure": "a calculated one from the Open Quantum Materials Database"}, "ground_state": {"method": "r²SCAN", "program": "dft", "energy_above_hull_meV_per_atom": 6, "magnetic_order": "none"}, "run_times": {"this_property": ["r²SCAN relaxation in a fixed cell for the elastic constants, 5 runs (8 atoms, 12×12×12 k-mesh): from 32 s (2 steps) to 11 min (7 steps) on 16 vCPUs, summing to 28 min.", "r²SCAN single point for the elastic constants (8 atoms, 12×12×12 k-mesh): 30 s on 16 vCPUs (Intel Xeon).", "Together these used 7.6 vCPU-hours."]}}